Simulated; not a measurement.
{"formula": "PbU4O12", "space_group": "C2/m", "property": "altermagnetism and spin splitting", "method": {"name": "r²SCAN+U (U = 1 eV on uranium)", "program": "dft", "known_error": "Its classing of a given order agreed with a second analysis for all 137 antiferromagnets in our tests, and r²SCAN overstated the largest splitting by 40% in the one metal that we set against photoemission (Yang et al., arXiv:2405.12575)."}, "notes": ["These values belong to the calculated collinear order, which may well not be the real one, and another order would have others.", "The remaining notes are on the crystal's structure and ground state.", "The moments on uranium are the spins alone, without the orbital moment, which opposes the spin and is usually as large or larger. The real moments on uranium, and their order, may be quite different, or they may vanish.", "In our tests on UO₂, CeO₂ and CeF₃, the gap in r²SCAN+U was about 1 to 3 eV too narrow (against the measured gaps in Chen and Kaltsoyannis, J. Phys. Chem. C 126, 11426, 2022; Lukens et al., Chemical Science, 2023; and Itoh et al., Journal of Luminescence, 2009).", "With spin–orbit coupling a gap in r²SCAN+U is usually too narrow, so it needn't be nearer the real one than the gap without.", "r²SCAN+U can choose the wrong magnetic order, or give one to a crystal that really has none.", "With a U, an order of the f orbitals can distort a crystal far more than it really does."], "values": {"is_altermagnet": true, "largest_spin_moment_within_a_sphere_μB": 0.9, "wave_type": "d", "mean_splitting_in_the_top_1_eV_of_filled_states_eV": 0.006, "mean_splitting_in_the_bottom_1_eV_of_empty_states_eV": 0.006, "largest_splitting_in_those_filled_states_eV": 0.014, "is_clearly_below_other_sorts_of_order": false, "best_other_order_less_best_altermagnet_meV_per_magnetic_atom": 0.1}, "structure": {"cell": {"a": 11.803, "b": 8.411, "c": 8.311, "beta": 134.55}, "sites": [["Pb", "2a", 0, 0, 0], ["U", "4e", 0.25, 0.25, 0], ["U", "4f", 0.25, 0.25, 0.5], ["O", "4i", 0.2413, 0, 0.4498], ["O", "4i", 0.2451, 0, 0.0367], ["O", "8j", 0.0037, 0.2431, 0.7949], ["O", "8j", 0.2231, 0.2227, 0.7063]], "relaxed_in": "r²SCAN+U (U = 1 eV on uranium)", "starting_structure": "a calculated one from the Alexandria database"}, "ground_state": {"method": "r²SCAN+U", "program": "dft", "energy_above_hull_meV_per_atom": 47, "magnetic_order": "antiferromagnetic"}, "notes_on_the_results": {"notes": ["In the calculated order, spins are opposed in all of the U1–U1 pairs at 4.21 Å and in all at 5.90 Å. An element's sites are numbered as they come in the structure. The real crystal's pattern can be another.", "It is an altermagnet, of d-wave type. No translation or inversion takes one spin's atoms to the other's, but a twofold rotation does. So the two spins' bands are split, with a sign that changes across two surfaces through Γ. Of the orders that were searched, the best that isn't an altermagnet lies within 0.5 meV per magnetic atom of it, which is too close to rank. That compares the best order of each sort on the structure and k-points of the search's rougher runs, and so leaves out what each gains by relaxing. An order that alternates from cell to cell is no altermagnet. For each of the 5 distinct ways to double the cell, the one that is most like this order was also run, with no atom moved from this order's own relaxed structure. The lowest of those, which alternates across the (100) planes, lies within 0.5 meV per magnetic atom of it, which is too close to rank. The energy that is given for the best other order counts the lowest of the doubled cells too.", "The splittings leave out spin–orbit coupling, and are between each band and the same band of the other spin at its k-point. A mean splitting is over a mesh of 251 k-points that is skewed to keep off the planes where symmetry allows no splitting. The largest splitting found in the top 1 eV of the filled states is 0.014 eV, between −0.01 and 0.00 eV from the valence top, at the zone-boundary point k = (0.5, 0.5, 0). Bands are paired in order of energy, which understates a splitting where they cross. Here k is in the reciprocal axes of the conventional cell.", "Its class and wave type belong to the distorted crystal, and can be others in space group I4/mmm, with which the relaxation began.", "The remaining notes are on the crystal's structure and ground state.", "The crystal's relaxation began in space group I4/mmm with 17 atoms in the primitive cell, and didn't keep that symmetry."]}, "run_times": {"this_property": ["r²SCAN+U single point with band energies (17 atoms, 5×5×5 k-mesh, bands at 125 k-points, spin-polarised): 2.1 min on 16 vCPUs (Intel Xeon).", "r²SCAN+U single point, 6 runs (spin-polarised): from 46 s to 4.1 min (both of those: 34 atoms, 32 k-points) on 16 vCPUs, summing to 10 min.", "Together these used 3.2 vCPU-hours."]}}